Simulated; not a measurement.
{"formula": "HfZrTiPd4As4", "space_group": "Pm", "property": "relaxed structure and formation energy", "method": {"name": "r²SCAN", "program": "dft", "known_error": "On compounds other than oxides and halides in our tests, it missed measured formation enthalpies by 0.06 eV per atom and volumes by 1.6% on average. Its competing phases and elements may have used any of our builds. Put on one zero, their energies agreed within 0.13 meV per atom in nine of ten, but about one magnetic run in fifty ended in another state."}, "notes": ["A learned potential took the relaxation's first steps, and DFT finished it. No distortion of lower symmetry was looked for, except any that an order of spins or orbitals brings, so the crystal may be unstable against one.", "The values with spin–orbit coupling rest on a further run, with no atom moved. All the others leave it out.", "The hull is built from a list of measured and predicted phases of these elements, in the same method. Most of those were relaxed by a learned potential and then loosely by DFT, which in a few left the potential's cell as it was.", "In our tests the cohesive energies of 22 transition metals missed by 0.4 eV per atom on average, and a compound carries its elements' errors in proportion.", "The states at the Fermi level are averaged over about 0.1 eV.", "A label such as Pd1 counts that element's sites, in the structure's order.", "Our list of phases has no other structure of this formula, so none was compared."], "structure": {"cell": {"a": 6.593, "b": 3.866, "c": 7.635, "beta": 90.94}, "sites": [["Hf", "1a", 0, 0, 0], ["Zr", "1a", 0.4982, 0, 0.1358], ["Ti", "1b", 0.5777, 0.5, 0.5112], ["Pd", "1a", 0.4122, 0, 0.7582], ["Pd", "1a", 0.8998, 0, 0.3844], ["Pd", "1b", 0.1883, 0.5, 0.2622], ["Pd", "1b", 0.6817, 0.5, 0.8817], ["As", "1a", 0.3055, 0, 0.45], ["As", "1a", 0.8101, 0, 0.6927], ["As", "1b", 0.2712, 0.5, 0.9355], ["As", "1b", 0.7854, 0.5, 0.2025]], "relaxed_in": "r²SCAN", "before_relaxation": {"source": "a calculated one from the Open Quantum Materials Database", "space_group": "Pm", "cell": {"a": 6.585, "b": 3.896, "c": 7.688, "beta": 90.83}, "sites": [["Hf", "1a", 0, 0, 0], ["Zr", "1a", 0.4973, 0, 0.1346], ["Ti", "1b", 0.5749, 0.5, 0.5072], ["Pd", "1a", 0.4099, 0, 0.7569], ["Pd", "1a", 0.8962, 0, 0.3832], ["Pd", "1b", 0.1863, 0.5, 0.2625], ["Pd", "1b", 0.6837, 0.5, 0.8783], ["As", "1a", 0.3027, 0, 0.4496], ["As", "1a", 0.811, 0, 0.6915], ["As", "1b", 0.272, 0.5, 0.9353], ["As", "1b", 0.7852, 0.5, 0.1999]]}}, "values": {"formation_energy_eV_per_atom": -0.824, "energy_above_hull_meV_per_atom": 29, "cohesive_energy_eV_per_atom": 4.88, "band_gap_eV": 0.0, "states_at_fermi_level_per_eV_per_atom": 0.13, "unenhanced_sommerfeld_coefficient_mJ_per_K2_per_mol_of_atoms": 0.3, "density_g_per_cm3": 8.9, "volume_Å3_per_atom": 17.69, "magnetic_order": "none", "formation_energy_with_spin_orbit_eV_per_atom": -0.821, "band_gap_with_spin_orbit_eV": 0.0, "states_at_fermi_level_with_spin_orbit_per_eV_per_atom": 0.13, "dimensions_of_bonding": 3, "is_polar": true, "nearest_neighbours_Å": {"Pd–As": 2.44, "Hf–As": 2.64, "Ti–As": 2.67, "Zr–As": 2.73}, "neighbours": {"Hf": "5 As (1 at 2.64, 2 at 2.68 and 2 at 2.86 Å), 6 Pd at 2.98 to 3.31 Å and 2 Zr at 3.43 and 3.48 Å", "Zr": "5 As (1 at 2.73, 2 at 2.75 and 2 at 2.87 Å), 6 Pd at 2.93 to 3.23 Å, 2 Hf at 3.43 and 3.48 Å and 2 Ti at 3.49 Å", "Ti": "5 As (2 at 2.67, 1 at 2.75 and 2 at 2.82 Å), 6 Pd at 2.90 to 3.17 Å and 2 Zr at 3.49 Å", "Pd1 and Pd2": "4 As at 2.44 to 2.71 Å, 2 Pd at 2.78 to 2.88 Å, 2 Ti at 2.92 to 3.04 Å, 1 Zr at 2.93 to 3.23 Å and 1 Hf at 3.02 to 3.31 Å [PdAs₄ tetrahedron, uneven bonds, angles 94 to 118°]", "Pd3": "4 As (2 at 2.52, 1 at 2.56 and 1 at 2.69 Å), 2 Pd at 2.88 Å, 2 Zr at 2.98 Å, 2 Hf at 3.03 Å and 1 Ti at 3.17 Å [PdAs₄ tetrahedron, angles 94 to 119°]", "Pd4": "4 As (1 at 2.53, 2 at 2.56 and 1 at 2.74 Å), 2 Pd at 2.78 Å, 1 Ti at 2.90 Å, 2 Hf at 2.98 Å and 2 Zr at 3.01 Å [PdAs₄ tetrahedron, angles 96 to 117°]", "As1": "4 Pd (1 at 2.45, 2 at 2.52 and 1 at 2.71 Å), 2 Ti at 2.67 Å and 1 Zr at 2.73 Å", "As2": "4 Pd (1 at 2.44, 2 at 2.56 and 1 at 2.68 Å), 1 Hf at 2.64 Å and 2 Ti at 2.82 Å", "As3": "4 Pd (2 at 2.54, 1 at 2.56 and 1 at 2.74 Å), 2 Hf at 2.68 Å and 2 Zr at 2.87 Å", "As4": "4 Pd (2 at 2.49, 1 at 2.53 and 1 at 2.69 Å), 1 Ti at 2.75 Å, 2 Zr at 2.75 Å and 2 Hf at 2.86 Å"}, "shortest_distances_of_other_pairs_Å": {"Hf–Hf": 3.87, "Zr–Zr": 3.87, "Ti–Ti": 3.87}, "lowest_mixture_of_other_formulas": [{"formula": "Zr3Pd4As4", "space_group": "Pm", "share_of_atoms": 0.333, "formation_energy_eV_per_atom": -0.934, "structure_is_from": "OQMD"}, {"formula": "Hf3Pd4As4", "space_group": "Pm", "share_of_atoms": 0.232, "formation_energy_eV_per_atom": -0.847, "structure_is_from": "OQMD"}, {"formula": "HfPd5As", "space_group": "P4/mmm", "share_of_atoms": 0.194, "formation_energy_eV_per_atom": -0.684, "structure_is_from": "Alexandria"}, {"formula": "TiAs", "space_group": "P6_3/mmc", "share_of_atoms": 0.182, "formation_energy_eV_per_atom": -1.06, "structure_is_from": "the Materials Project"}, {"formula": "PdAs2", "space_group": "Pa-3", "share_of_atoms": 0.059, "formation_energy_eV_per_atom": -0.345, "structure_is_from": "the Materials Project"}], "energy_above_that_mixture_meV_per_atom": 29}, "notes_on_the_results": {"notes": ["Through its 5 As, Hf shares edges with 2 Hf, 2 Zr and 6 Pd, and corners with 4 Zr, 4 Ti and 8 Pd. Through its 5 As, Zr shares edges with 2 Hf, 2 Zr, 2 Ti and 6 Pd, and corners with 4 Hf and 8 Pd. Through its 5 As, Ti shares edges with 2 Zr, 2 Ti and 6 Pd, and corners with 4 Hf and 8 Pd. Through its 4 As, each Pd shares edges with 1 to 2 Hf, 1 to 2 Zr, 1 to 2 Ti and 2 Pd, and corners with 0 to 3 Hf, 0 to 3 Zr, 0 to 3 Ti and 8 Pd (Pd–As–Pd 98 to 129°).", "The formation energy is relative to hcp Hf, ω-Zr (lower in r²SCAN than its usual form), ω-Ti (lower in r²SCAN than its usual form), fcc Pd (ferromagnetic in r²SCAN, unlike the real metal; the moments lower that metal by about 10 meV per Pd atom) and black As (not its usual form).", "No lower state came from starting with parallel or opposed spins.", "It has no gap, as the valence and conduction bands overlap, by at least 0.26 eV.", "With spin–orbit coupling it has no gap, as the valence and conduction bands overlap by at least 0.25 eV. Without it there is none, as they overlap by at least 0.26 eV. The two overlaps come from different k-points, so a change in them needn't all be the coupling's."]}, "run_times": {"relaxation_and_ground_state": ["The learned potential PET-MAD, first guess at the structure, which DFT may not use (11 atoms): 13 s on 4 vCPUs (AMD EPYC).", "r²SCAN single point, 5 runs (11 atoms): from 12 s (168 k-points, light settings) to 24 s (54 k-points, spin-polarised) on 4 vCPUs, summing to 81 s.", "r²SCAN single point, 8 runs: from 11 s (11 atoms, 168 k-points, spin-polarised, light settings) to 39 s (22 atoms, 90 k-points, spin-polarised, light settings) on 16 vCPUs (AMD EPYC), summing to 3.3 min.", "r²SCAN relaxation (11 atoms, 200 k-points, 6 steps): 26 s on 16 vCPUs (AMD EPYC).", "r²SCAN single point with band energies, 3 runs (11 atoms, 240 k-points): from 15 s (bands at 45 k-points) to 61 s (bands at 1,082 k-points) on 16 vCPUs, summing to 1.8 min.", "r²SCAN single point with band energies (11 atoms, 240 k-points, bands at 10 k-points): 63 s on 4 vCPUs (Intel Xeon).", "r²SCAN single point with density of states (11 atoms, 96 k-points, 768-point k-mesh for the density of states): 19 s on 16 vCPUs (AMD EPYC).", "r²SCAN+SOC single point with density of states (11 atoms, 96 k-points, 768-point k-mesh for the density of states): 71 s on 16 vCPUs (AMD EPYC).", "r²SCAN+SOC single point with band energies (11 atoms, 96 k-points, bands at 16 k-points): 42 s on 16 vCPUs (AMD EPYC).", "Together these used 2.2 vCPU-hours."]}}